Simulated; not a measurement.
{"formula": "CaMnSi", "space_group": "P4/nmm", "property": "magnetic ground state among collinear orders", "method": {"name": "r²SCAN+rVV10", "program": "dft", "known_error": "On insulators without a U in our tests, it told rightly whether a magnet has a net moment or is an antiferromagnet in 124 of 135, missed measured ordered moments by 0.4 μB on average, and gave an order to 9 of 22 that really have none. Its competing phases and elements may have used one too. Put on one zero, their energies agreed within 0.13 meV per atom in nine of ten, but about one magnetic run in fifty ended in another state."}, "notes": ["The moments are spins alone, and a site's is that within a sphere whose radius is about 0.4 of its atom's shortest bond."], "caution": "Some of these results are doubtful; see the notes after them.", "values": {"magnetic_order": "antiferromagnetic", "kind_of_order_is_decided_in_this_method": true, "net_moment_μB_per_formula_unit": 0.0, "site_moments_μB": {"Mn": [3.72, -3.72]}, "list_of_orders": [{"order": "the ground state's order (spins opposed in all of the Mn–Mn pairs at 2.98 Å, none at 4.22 Å and all at 6.97 Å)", "energy_meV_per_magnetic_atom": -283}, {"order": "spins opposed in all of the Mn–Mn pairs at 2.98 Å, none at 4.22 Å and none at 6.97 Å", "energy_meV_per_magnetic_atom": -282}, {"order": "spins opposed in half of the Mn–Mn pairs at 2.98 Å, all at 4.22 Å and all at 6.97 Å", "energy_meV_per_magnetic_atom": -171}, {"order": "spins opposed in half of the Mn–Mn pairs at 2.98 Å, all at 4.22 Å and none at 6.97 Å", "energy_meV_per_magnetic_atom": -162}, {"order": "parallel spins", "energy_meV_per_magnetic_atom": 0}]}, "structure": {"origin_choice": 2, "cell": {"a": 4.182, "c": 7.035}, "sites": [["Ca", "2c", 0.25, 0.25, 0.3331], ["Mn", "2a", 0.75, 0.25, 0], ["Si", "2c", 0.25, 0.25, 0.7903]], "relaxed_in": "r²SCAN+rVV10", "starting_structure": "a guess, made by putting other elements into a known structure and scaling its cell"}, "measured": ["The measured magnetic order is antiferromagnetic, by neutron diffraction (Welter et al., Solid State Communications, 1996).", "The measured ordered moment of its Mn atoms is about 3.3 μB, by neutron diffraction (Welter et al., Solid State Communications, 1996).", "A real order can be non-collinear, or repeat over a longer distance than any of the few arrangements that are calculated.", "An ordered moment that is measured by neutrons includes the orbital part, and in an antiferromagnet is lowered by zero-point fluctuations of the spins, while a calculated one is the spin within a sphere."], "ground_state": {"method": "r²SCAN+rVV10", "program": "dft", "energy_above_hull_meV_per_atom": 0}, "notes_on_the_results": {"notes": ["By their coarse meshes of k-points, the list's energies can be several meV off.", "The crystal's strongest bonds, judged by their lengths, formed layers before its relaxation, and now form a three-dimensional network.", "Spins are opposed in all of the Mn–Mn pairs at 2.96 Å and in none at 4.18 Å.", "This is the lowest state found from 14 collinear starts. The list's distances and energies, per Mn, are from rougher runs with fewer k-points, on the structure relaxed from parallel spins. With the two compared states relaxed and with the full k-points, this state lies 299 meV per Mn below parallel spins. The list leaves out further states, from −146 up.", "Calculated moments can open a gap as narrow as this crystal's in one that is really a metal, as r²SCAN's do in TaSe₂, though a real gap may also be wider."]}}